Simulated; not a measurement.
{"formula": "CsCo2PaO6", "space_group": "Cmcm", "property": "magnetic ground state among collinear orders", "method": {"name": "r²SCAN+U (U = 2.3 eV on Co)", "program": "dft", "known_error": "On oxides and halides with a U in our tests, it told rightly whether a magnet has a net moment or is an antiferromagnet in 158 of 184, missed measured ordered moments by 0.3 μB on average, and gave an order to 10 of 11 that really have none."}, "notes": ["The moments are spins alone, and a site's is that within a sphere whose radius is about 0.4 of its atom's shortest bond.", "A label such as O1 counts that element's sites, in the structure's order.", "The values with spin–orbit coupling rest on a further run, with no atom moved and the spins started along c. All the others leave it out.", "Few compounds of Pa have been made, so a missing competing phase is likelier than usual.", "In our tests on oxides, the gap in r²SCAN with a U missed measured ones by 0.5 eV on average, and was about as often too wide as too narrow.", "With spin–orbit coupling a gap in r²SCAN+U is usually too narrow, so it needn't be nearer the real one than the gap without."], "caution": "Some of these results are doubtful; see the notes after them.", "structure": {"cell": {"a": 8.658, "b": 11.894, "c": 6.948}, "sites": [["Cs", "4c", 0, 0.1062, 0.25], ["Co", "8g", 0.1612, 0.3845, 0.25], ["Pa", "4c", 0, 0.6637, 0.25], ["O", "8f", 0, 0.3424, 0.066], ["O", "8g", 0.1762, 0.5343, 0.25], ["O", "8g", 0.1777, 0.7922, 0.25]], "relaxed_in": "r²SCAN+U (U = 2.3 eV on Co)", "starting_structure": "a calculated one from the Alexandria database"}, "values": {"magnetic_order": "antiferromagnetic", "kind_of_order_is_decided_in_this_method": true, "net_moment_μB_per_formula_unit": 0.0, "site_moments_μB": {"Co": [2.76, -2.76], "O1": [0.22, -0.22], "O2": [0.23, -0.23], "O3": [0.23, -0.23]}, "with_spin_orbit": {"sizes_of_spin_moments_μB": {"Co": 2.76, "O": 0.23}}, "without_it_on_the_same_k_points": {"sizes_of_spin_moments_μB": {"Co": 2.76, "O": 0.23}}, "list_of_orders": [{"order": "the ground state's order (spins opposed in none of the Co–Co pairs at 2.79 Å, all at 4.43 Å and half at 4.97 Å)", "energy_meV_per_magnetic_atom": -12.8}, {"order": "spins opposed in none of the Co–Co pairs at 2.79 Å, all at 4.43 Å and none at 4.97 Å", "energy_meV_per_magnetic_atom": -11.5}, {"order": "spins opposed in none of the Co–Co pairs at 2.79 Å, half at 4.43 Å and half at 4.97 Å", "energy_meV_per_magnetic_atom": -11.3}, {"order": "spins opposed in none of the Co–Co pairs at 2.79 Å, none at 4.43 Å and all at 4.97 Å", "energy_meV_per_magnetic_atom": -10.2}, {"order": "parallel spins", "energy_meV_per_magnetic_atom": 0}, {"order": "spins opposed in all of the Co–Co pairs at 2.79 Å, all at 4.43 Å and none at 4.97 Å", "energy_meV_per_magnetic_atom": 14.2}]}, "ground_state": {"method": "r²SCAN+U", "program": "dft", "energy_above_hull_meV_per_atom": 123}, "notes_on_the_results": {"notes": ["By their coarse meshes of k-points, the list's energies can be several meV off.", "Spins are parallel out to 2.79 Å, and opposed in all of the Co–Co pairs at 4.43 Å and in half at 4.97 Å.", "This is the lowest state found from 16 collinear starts. The list's distances and energies, per Co, are from rougher runs with fewer k-points, on the structure relaxed from parallel spins. With the full k-points, and relaxed only where that promised a gain, this state lies 12.7 meV per Co below parallel spins. Relaxing this order promised next to no gain, so its structure is the one to which the parallel start relaxed. The list leaves out further states, from −10.1 up.", "The electrons with a U may settle in several states, and this is the lowest that a search found in this cell.", "The ground state's band edges weren't searched for again with spin–orbit coupling, so its gap with that may be too wide."]}}